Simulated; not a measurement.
{"formula": "Sr3Th3PuN8", "space_group": "R-3m", "property": "electric field gradients and quadrupole couplings", "method": {"name": "r²SCAN", "program": "dft", "known_error": "In our tests on 74 crystals, none a known magnet or with a U, 83 quadrupole couplings lay typically 10% from the measured ones, but small ones can be far off, and in four salts with nearly degenerate d orbitals Fe's Mössbauer splittings were mostly 1.6 to 3 times too large."}, "notes": ["The gradients are for atoms at rest. Vzz is the tensor's principal value of largest size. A coupling is the size of eQVzz/h, for the isotope's tabulated quadrupole moment Q (Stone, IAEA, INDC(NDS)-0833, 2021). A site's number counts its element's sites in the structure's order.", "Spin–orbit coupling is left out, which can move the gradients at and beside Th and Pu. In our tests it moved some heavy elements' by next to nothing, and Bi's in Bi₂Se₃ by over half.", "We haven't compared a gradient at Th with measurement, so the known error doesn't cover it.", "The remaining notes are on the crystal's structure and ground state.", "A partly filled 5f shell has several states in r²SCAN, and a calculation can end in one that is up to 0.1 eV per atom above the lowest, with another gap and another ranking of the magnetic orders.", "r²SCAN puts the filled 5f levels of plutonium too high and the empty ones too low, so the real gap may be much wider than r²SCAN's.", "r²SCAN can choose the wrong magnetic order, or give one to a crystal that really has none."], "caution": "The crystal's structure or ground state is in some doubt; see the notes after the results.", "values": {"sites": {"Sr": {"Vzz_1e21_V_per_m2": -7.99, "asymmetry": 0.56, "isotope": "87Sr", "quadrupole_coupling_size_MHz": 58.9, "highest_NQR_line_MHz": 9.57}, "Th": {"Vzz_1e21_V_per_m2": 55.9, "asymmetry": 0.45, "isotope": "229Th", "quadrupole_coupling_size_MHz": 4205, "highest_NQR_line_MHz": 1216}, "Pu": {"Vzz_1e21_V_per_m2": null}, "N1": {"Vzz_1e21_V_per_m2": 1.48, "asymmetry": 0.16, "Vzz_axis": "at 51° to its shortest bond (to Th)", "isotope": "14N", "quadrupole_coupling_size_MHz": 0.732, "highest_NQR_line_MHz": 0.579}, "N2": {"Vzz_1e21_V_per_m2": 1.65, "asymmetry": 0.68, "isotope": "14N", "quadrupole_coupling_size_MHz": 0.816, "highest_NQR_line_MHz": 0.751}}}, "structure": {"cell": {"a": 7.303, "c": 18.101}, "sites": [["Sr", "9d", 0.5, 0, 0.5], ["Th", "9e", 0.5, 0, 0], ["Pu", "3a", 0, 0, 0], ["N", "6c", 0, 0, 0.2623], ["N", "18h", 0.1498, 0.8502, 0.0618]], "relaxed_in": "r²SCAN", "starting_structure": "a calculated one from the Alexandria database"}, "ground_state": {"method": "r²SCAN", "program": "dft", "energy_above_hull_meV_per_atom": 73, "magnetic_order": "antiferromagnetic"}, "notes_on_the_results": {"notes": ["In 10²¹ V/m², Vzz comes out as +41.9 (asymmetry 0.48) at Pu. That isn't given as a value, since the f shell may be partly filled, and this calculation can't be relied on for which of its orbitals are filled.", "By Löwdin's projections, N1's p orbital along the axis of Vzz holds 1.36 electrons, and the two across it 1.41 each on average; N2's p orbital along the axis of Vzz holds 1.30 electrons, and the two across it 1.36 each on average. These counts move charge from anions to cations, so they compare only between sites with like neighbours, and to about 0.03 electron. In our tests an imbalance of under 0.2 electron followed the gradient poorly.", "The gradients are those of the magnetic state, whose order, uneven filling of the orbitals or slight distortion can give a site a gradient or an asymmetry that the structure's symmetry forbids. Where it makes a site's atoms differ, the largest is given. Vzz runs from −7.99 to −7.42 at Sr. An NQR line leaves out the hyperfine field of that order, which would split it.", "The remaining notes are on the crystal's structure and ground state.", "The ground state's moments on plutonium are the spins alone, without the orbital moments that spin–orbit coupling brings. The real moments on plutonium, and their order, may be quite different, or they may vanish.", "In its magnetic order, a distortion strains the crystal by up to 0.6% and shifts atoms by up to 0.06 Å, which is averaged out in the structure that is given."]}, "run_times": {"this_property": ["r²SCAN single point with electric field gradients (30 atoms, 100 k-points, spin-polarised): 54 s on 16 vCPUs (Intel Xeon).", "r²SCAN single point (30 atoms, 100 k-points, spin-polarised): 1.9 min on 16 vCPUs (Intel Xeon).", "Together these used 44 vCPU-minutes."]}}